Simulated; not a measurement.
{"material": "amorphous Si₅₃Zr₂₃Ca₁₈Y₆ oxynitride with 17% N", "family": "silicate glasses and oxynitrides", "design": {"base": "Si", "second": "Ca", "second_percent": 18, "third": "Zr", "third_percent": 23, "fourth": "Y", "fourth_percent": 6, "nitrogen": 17}, "nominal_atomic_percent": {"Ca": 6.79, "N": 10.58, "O": 51.68, "Si": 20.0, "Y": 2.26, "Zr": 8.68}, "method": "One cell of this glass, which learned potentials quenched from the melt and DFT then relaxed. One cell's values scatter about the glass's. Springs kept the hot anions from pairing. So fast a quench leaves more disorder than a real glass has, and the composition may really crystallise or unmix. VASP then calculated the cells in r²SCAN+rVV10 at one k-point, without spin. A cell counts as relaxed if no force is over 0.15 eV/Å. A learned potential proposes how the ions follow a strain or a field, and directions in which it slides are pinned. That can leave one cell's modulus a fifth too high. The moduli are Voigt's averages, an upper bound. Neighbours are counted within 1.32 times the cation's usual distance to its three nearest anions, and their means are over the cations. The mean bond length averages each kind of bond's median. The formation energy is from the elements' crystals and molecules, whose runs had their own cutoff and k-meshes, with no correction. The electrons' responses are plain r²SCAN's. The spectrum is of independent electrons on a finer mesh, with the empty bands raised by HSE06's shift. Tauc's line is fitted where α is 30,000 to 200,000 per cm, and no gap is given where it ends well below the cells' lowest transitions. The index is at 633 nm, from ε∞ in a finite field, with that spectrum's dispersion.", "check_against_measurements": {"summary": "Against measurements on dense films and bulk glasses of oxides and oxynitrides, this method's mean error, and its root-mean-square error in a change, were: density 1% low and 5% (45 cases); Young's modulus 18% low and 21% (29 cases); index 1% high and 3% (34 cases); dielectric constant κ 3% low and 37% (76 cases); Tauc gap 13% low and 23% (31 cases, and 1 with no value). Over amorphous materials of all sorts, they were 1% high and 2% for 50 bond lengths, and 1% high and 13% for 53 coordination numbers. No formation energy or thermal conductivity was compared.", "properties": {"density": {"bar": "met", "least_change_taken_as_resolved": "12%"}, "Young's modulus": {"bar": "missed, with an error in a change of 21% (23% among films), against a bar of 11% and 64% for predicting no change", "least_change_taken_as_resolved": "26%"}, "refractive index": {"bar": "missed, with an error in a change of 4.1% among films, against a bar of 3.5% and 19% for predicting no change", "least_change_taken_as_resolved": "7%"}, "dielectric constant κ": {"bar": "missed, with an error in a change of 37% (45% among films), against a bar of 15% and 90% for predicting no change", "least_change_taken_as_resolved": "45%"}, "Tauc gap": {"bar": "missed, with an error in a change of 23%, against a bar of 9% and 39% for predicting no change", "least_change_taken_as_resolved": "26%"}, "mean bond length": {"bar": "missed, with an error in a change of 2.7% among films, against a bar of 2% and 22% for predicting no change", "least_change_taken_as_resolved": "4%"}, "mean coordination number": {"bar": "missed, with an error in a change of 13% (15% among films), against a bar of 10% and 69% for predicting no change", "least_change_taken_as_resolved": "17%"}}}, "atoms_in_the_cell": {"Ca": 7, "N": 10, "O": 51, "Si": 20, "Y": 2, "Zr": 8}, "density_g_per_cm3": 3.556, "youngs_modulus_gpa": 114.561, "mean_coordination": 5.027, "mean_bond_length_angstrom": 2.005, "formation_energy_ev_per_atom": -2.925, "static_dielectric_constant": 10.779, "refractive_index": 1.851, "tauc_gap_ev": 4.075, "bulk_modulus_gpa": 96.602, "shear_modulus_gpa": 43.982, "electronic_dielectric_constant": 3.331, "hse06_gap_between_levels_at_gamma_ev": 3.785, "failures": [], "structure_from_the_learned_potential": {"cubic_cell_side_angstrom": 10.822, "positions_angstrom": {"Ca": [[4.515, 6.821, 1.648], [8.182, 6.364, 7.528], [3.954, 2.439, 4.308], [0.66, 8.253, 8.066], [6.578, 5.522, 3.979], [0.451, 3.648, 6.717], [7.698, 0.158, 10.81]], "N": [[6.256, 6.792, 9.006], [2.908, 1.53, 2.485], [6.829, 4.342, 7.707], [0.571, 5.215, 10.466], [4.16, 5.289, 7.644], [9.525, 8.418, 3.844], [10.797, 3.243, 4.385], [4.975, 4.252, 9.903], [10.519, 2.453, 9.995], [0.784, 9.149, 1.9]], "O": [[7.502, 10.09, 3.772], [6.865, 2.882, 0.896], [2.302, 3.56, 8.325], [4.013, 8.022, 7.361], [7.767, 6.837, 2.499], [3.084, 0.783, 5.858], [8.346, 10.721, 6.68], [0.767, 8.339, 10.271], [4.7, 2.681, 7.337], [2.906, 6.536, 0.198], [10.039, 10.728, 8.739], [5.57, 3.947, 5.193], [8.599, 1.149, 1.903], [2.108, 3.366, 0.407], [2.214, 6.788, 2.909], [6.26, 5.417, 1.141], [7.671, 9.525, 8.947], [4.604, 10.586, 7.846], [6.293, 8.211, 0.714], [6.466, 1.785, 3.285], [0.537, 1.177, 5.964], [9.247, 7.077, 9.62], [9.916, 6.922, 1.411], [1.866, 9.671, 6.835], [6.9, 1.958, 6.171], [2.593, 6.54, 5.649], [8.326, 3.659, 3.025], [0.357, 0.473, 3.471], [5.352, 10.101, 10.135], [9.266, 2.393, 7.16], [10.582, 3.706, 1.721], [4.947, 10.721, 4.249], [9.903, 5.622, 3.631], [2.67, 3.646, 5.786], [8.622, 4.883, 10.498], [0.958, 0.131, 10.61], [1.53, 1.07, 8.246], [9.868, 4.957, 8.187], [6.881, 1.567, 9.24], [7.656, 6.869, 5.431], [3.117, 8.76, 4.47], [9.488, 9.801, 0.647], [9.336, 8.546, 7.136], [3.947, 1.632, 10.709], [4.629, 6.646, 3.865], [3.899, 9.089, 1.478], [4.407, 3.616, 1.621], [1.974, 6.457, 8.2], [6.173, 9.068, 6.416], [6.035, 10.64, 1.717], [9.096, 1.216, 4.715]], "Si": [[6.226, 0.161, 3.322], [9.972, 4.038, 3.2], [5.648, 4.003, 0.619], [7.636, 2.379, 2.286], [9.324, 6.996, 2.958], [3.291, 2.404, 1.181], [10.706, 1.615, 4.531], [6.113, 3.338, 6.549], [8.881, 9.886, 7.967], [5.641, 5.227, 8.627], [1.754, 0.443, 6.743], [9.923, 5.592, 9.693], [0.356, 1.024, 9.391], [5.284, 9.495, 0.823], [3.416, 3.765, 7.164], [0.443, 3.569, 0.257], [3.216, 6.629, 7.147], [3.138, 7.131, 4.218], [0.285, 9.588, 0.359], [8.428, 1.457, 6.181]], "Y": [[8.403, 3.16, 9.028], [2.49, 10.278, 2.836]], "Zr": [[5.774, 8.755, 8.438], [1.179, 7.113, 1.165], [9.679, 10.146, 2.724], [8.037, 8.729, 5.324], [2.693, 5.056, 9.701], [7.748, 6.733, 0.394], [4.14, 9.797, 5.985], [4.955, 1.308, 9.074]]}}, "structure_relaxed_by_dft": {"cubic_cell_side_angstrom": 10.811, "positions_angstrom": {"Ca": [[4.514, 6.812, 1.643], [8.172, 6.355, 7.518], [3.947, 2.449, 4.309], [0.651, 8.231, 8.058], [6.566, 5.516, 3.973], [0.444, 3.65, 6.714], [7.691, 0.141, 10.793]], "N": [[6.25, 6.782, 9.0], [2.908, 1.541, 2.498], [6.827, 4.335, 7.698], [0.575, 5.21, 10.455], [4.147, 5.275, 7.643], [9.525, 8.421, 3.842], [10.781, 3.241, 4.392], [4.969, 4.25, 9.891], [10.519, 2.462, 9.981], [0.795, 9.139, 1.908]], "O": [[7.487, 10.074, 3.754], [6.856, 2.885, 0.888], [2.294, 3.538, 8.324], [4.019, 8.004, 7.344], [7.749, 6.851, 2.505], [3.075, 0.769, 5.835], [8.329, 10.713, 6.683], [0.786, 8.34, 10.262], [4.697, 2.674, 7.326], [2.91, 6.525, 0.193], [10.022, 10.728, 8.743], [5.561, 3.948, 5.185], [8.6, 1.157, 1.882], [2.115, 3.378, 0.407], [2.189, 6.761, 2.911], [6.267, 5.419, 1.135], [7.656, 9.5, 8.942], [4.591, 10.569, 7.827], [6.289, 8.222, 0.709], [6.468, 1.787, 3.283], [0.529, 1.169, 5.97], [9.255, 7.081, 9.604], [9.895, 6.922, 1.407], [1.854, 9.643, 6.827], [6.885, 1.95, 6.148], [2.578, 6.51, 5.647], [8.321, 3.662, 3.018], [0.37, 0.47, 3.473], [5.324, 10.101, 10.121], [9.25, 2.397, 7.145], [10.582, 3.709, 1.725], [4.925, 10.703, 4.222], [9.887, 5.622, 3.631], [2.657, 3.632, 5.783], [8.616, 4.879, 10.465], [0.963, 0.145, 10.617], [1.54, 1.046, 8.246], [9.874, 4.964, 8.159], [6.873, 1.551, 9.221], [7.65, 6.864, 5.42], [3.117, 8.731, 4.473], [9.483, 9.785, 0.646], [9.329, 8.54, 7.132], [3.952, 1.645, 10.709], [4.612, 6.622, 3.857], [3.89, 9.075, 1.491], [4.404, 3.63, 1.627], [1.972, 6.454, 8.2], [6.167, 9.061, 6.412], [6.023, 10.65, 1.703], [9.089, 1.2, 4.704]], "Si": [[6.216, 0.164, 3.311], [9.967, 4.039, 3.203], [5.64, 4.008, 0.616], [7.629, 2.382, 2.275], [9.311, 6.999, 2.963], [3.289, 2.412, 1.191], [10.701, 1.613, 4.53], [6.109, 3.333, 6.54], [8.869, 9.876, 7.968], [5.64, 5.22, 8.615], [1.751, 0.429, 6.735], [9.924, 5.592, 9.67], [0.364, 1.027, 9.389], [5.267, 9.496, 0.823], [3.406, 3.749, 7.159], [0.45, 3.571, 0.26], [3.209, 6.617, 7.14], [3.118, 7.108, 4.216], [0.299, 9.584, 0.371], [8.414, 1.452, 6.168]], "Y": [[8.396, 3.147, 9.025], [2.501, 10.285, 2.869]], "Zr": [[5.757, 8.739, 8.441], [1.177, 7.101, 1.158], [9.67, 10.152, 2.72], [8.037, 8.726, 5.317], [2.715, 5.044, 9.691], [7.752, 6.737, 0.397], [4.15, 9.778, 5.972], [4.943, 1.294, 9.066]]}}, "run_times": ["melt and quench on the learned potential PET-MAD-S 1.6 (with VASP's single points, to correct its pressure), 6 runs (95 to 101 atoms): 4,127 to 8,239 s each on 4 vCPUs (AMD EPYC, Intel Xeon).", "r²SCAN+rVV10 relaxation in VASP, 6 runs (95 to 101 atoms): 230 to 1,354 s each on 16 vCPUs (AMD EPYC, Intel Xeon).", "r²SCAN response to a field in VASP, 4 runs (95 to 101 atoms): 712 to 2,716 s each on 16 vCPUs (AMD EPYC, Intel Xeon).", "r²SCAN+rVV10 force constants in VASP, 4 runs (95 to 101 atoms): 374 to 827 s each on 16 vCPUs (AMD EPYC, Intel Xeon).", "r²SCAN+rVV10 elastic constants in VASP, 6 runs (95 to 101 atoms): 710 to 1,462 s each on 16 vCPUs (AMD EPYC, Intel Xeon).", "HSE06 levels in VASP, 4 runs (95 to 101 atoms): 199 to 212 s each on 16 vCPUs (AMD EPYC).", "r²SCAN optical spectrum in VASP, 4 runs (95 to 101 atoms): 436 to 775 s each on 16 vCPUs (AMD EPYC, Intel Xeon)."]}